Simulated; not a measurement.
{"formula": "Ca2AcPaSb4", "space_group": "P2/m", "property": "spin–orbit splittings at the band edges", "method": {"name": "r²SCAN with spin–orbit coupling", "program": "dft", "known_error": "In our tests on 11 semiconductors with no atom heavier than tellurium, r²SCAN's split-off energies were typically 5% under the measured ones (in Carrier and Wei, arXiv:cond-mat/0403409), while its gaps are usually too narrow, and its spin splittings have had only one test against measurement (Sakano et al., arXiv:1205.3005)."}, "notes": ["The bands, and so the gap, were made self-consistent with spin–orbit coupling, with no atom moved.", "The crystal has an inversion, which with time reversal keeps every level twofold, so no band's spins are split.", "Coordinates of k are in the reciprocal axes of the conventional cell.", "The remaining notes are on the crystal's structure and ground state.", "Few compounds of Pa have been made, so a missing competing phase is likelier than usual.", "The ground state's two gaps alone don't show whether spin–orbit coupling has inverted the bands."], "caution": "Some of these results are doubtful; see the notes after them.", "structure": {"cell": {"a": 7.761, "b": 4.581, "c": 7.943, "beta": 109.72}, "sites": [["Ca", "1a", 0, 0, 0], ["Ca", "1f", 0, 0.5, 0.5], ["Ac", "1e", 0.5, 0.5, 0], ["Pa", "1g", 0.5, 0, 0.5], ["Sb", "2m", 0.2515, 0, 0.7283], ["Sb", "2n", 0.2614, 0.5, 0.2721]], "relaxed_in": "r²SCAN+rVV10", "starting_structure": "a calculated one from the Alexandria database"}, "values": {"r²SCAN_gap_without_the_coupling_eV": 0.4, "r²SCAN_gap_with_the_coupling_eV": 0.29, "valence_top_at": "zone-boundary point k = (0.5, 0, −0.5)", "conduction_bottom_at": "near k = (0.54, 0.5, −0.31)", "valence_spin_splitting_meV": 0, "valence_spin_splitting_coefficient_α_eV_Å": 0, "conduction_spin_splitting_meV": 0, "conduction_spin_splitting_coefficient_α_eV_Å": 0}, "ground_state": {"method": "r²SCAN+rVV10", "program": "dft", "energy_above_hull_meV_per_atom": 48, "magnetic_order": "none"}, "notes_on_the_results": {"notes": ["In so narrow a gap the coupling may have inverted the bands, which this calculation doesn't check.", "Without the coupling, the conduction edge at Γ has three levels within 332 meV. With it, the second pair of levels there lies 189 meV higher than the first, and the third 637 meV higher. The closest fit to one threefold level has a split-off energy of 492 meV, with the reverse of the coupling's sign in p orbitals. That doesn't count as a value, since they may be unrelated f levels of Ac or Pa.", "Without the coupling, the valence edge isn't a threefold level that lies clear of the other bands, so it gets no split-off energy.", "The remaining notes are on the crystal's structure and ground state.", "In r²SCAN+rVV10, a gap as narrow as this crystal's is often half the real one, or less."]}, "run_times": {"this_property": ["r²SCAN single point, 2 runs (8 atoms): 16 s (36 k-points) and 51 s (128 k-points) on 4 vCPUs (Intel Xeon).", "r²SCAN single point with band energies (8 atoms, 96 k-points, bands at 162 k-points): 17 s on 16 vCPUs (Intel Xeon).", "r²SCAN single point with band energies (8 atoms, 96 k-points, bands at 22 k-points): 33 s on 4 vCPUs (Intel Xeon).", "r²SCAN+SOC single point with band energies (8 atoms, 54 k-points, with a search for the band edges over many further k-points): 8.4 min on 16 vCPUs (Intel Xeon).", "Together these used 2.4 vCPU-hours."]}}